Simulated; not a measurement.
{"material": "amorphous Ga₄₅Sn₂₈In₂₇ oxide", "family": "amorphous oxide semiconductors", "design": {"base": "Ga", "second": "In", "second_percent": 27, "third": "Sn", "third_percent": 28, "fourth": null, "fourth_percent": 0}, "nominal_atomic_percent": {"Ga": 17.05, "In": 10.23, "O": 62.12, "Sn": 10.61}, "method": "One cell of this glass, which learned potentials quenched from the melt and DFT then relaxed. One cell's values scatter about the glass's. Springs kept the hot anions from pairing. So fast a quench leaves more disorder than a real glass has, and the composition may really crystallise or unmix. VASP then calculated the cells in r²SCAN+rVV10 at one k-point, without spin. A cell counts as relaxed if no force is over 0.15 eV/Å. A learned potential proposes how the ions follow a strain or a field, and directions in which it slides are pinned. That can leave one cell's modulus a fifth too high. The moduli are Voigt's averages, an upper bound. Neighbours are counted within 1.32 times the cation's usual distance to its three nearest anions, and their means are over the cations. The mean bond length averages each kind of bond's median. The formation energy is from the elements' crystals and molecules, whose runs had their own cutoff and k-meshes, with no correction. The electrons' responses are plain r²SCAN's. The spectrum is of independent electrons on a finer mesh, with the empty bands raised by HSE06's shift. Tauc's line is fitted where α is 30,000 to 200,000 per cm, and no gap is given where it ends well below the cells' lowest transitions. The index is at 633 nm, from ε∞ in a finite field, with that spectrum's dispersion.", "check_against_measurements": {"summary": "Against measurements on dense films and bulk glasses of oxides and oxynitrides, this method's mean error, and its root-mean-square error in a change, were: density 1% low and 5% (45 cases); Young's modulus 18% low and 21% (29 cases); index 1% high and 3% (34 cases); dielectric constant κ 3% low and 37% (76 cases); Tauc gap 13% low and 23% (31 cases, and 1 with no value). Over amorphous materials of all sorts, they were 1% high and 2% for 50 bond lengths, and 1% high and 13% for 53 coordination numbers. No formation energy or thermal conductivity was compared.", "properties": {"density": {"bar": "met", "least_change_taken_as_resolved": "12%"}, "Young's modulus": {"bar": "missed, with an error in a change of 21% (23% among films), against a bar of 11% and 64% for predicting no change", "least_change_taken_as_resolved": "26%"}, "refractive index": {"bar": "missed, with an error in a change of 4.1% among films, against a bar of 3.5% and 19% for predicting no change", "least_change_taken_as_resolved": "7%"}, "dielectric constant κ": {"bar": "missed, with an error in a change of 37% (45% among films), against a bar of 15% and 90% for predicting no change", "least_change_taken_as_resolved": "57%"}, "mean bond length": {"bar": "missed, with an error in a change of 2.7% among films, against a bar of 2% and 22% for predicting no change", "least_change_taken_as_resolved": "4%"}, "mean coordination number": {"bar": "missed, with an error in a change of 13% (15% among films), against a bar of 10% and 69% for predicting no change", "least_change_taken_as_resolved": "17%"}}}, "atoms_in_the_cell": {"Ga": 16, "In": 10, "O": 61, "Sn": 11}, "density_g_per_cm3": 6.318, "youngs_modulus_gpa": 127.593, "mean_coordination": 5.405, "mean_bond_length_angstrom": 2.038, "formation_energy_ev_per_atom": -1.859, "bulk_modulus_gpa": 117.183, "shear_modulus_gpa": 48.385, "failures": [], "structure_from_the_learned_potential": {"cubic_cell_side_angstrom": 10.619, "positions_angstrom": {"Ga": [[0.773, 4.04, 8.688], [1.359, 1.155, 4.343], [8.111, 4.453, 8.422], [0.618, 9.259, 7.7], [4.253, 1.724, 4.533], [6.035, 1.802, 1.8], [3.604, 8.663, 7.386], [5.926, 2.248, 7.584], [4.988, 4.718, 2.45], [10.08, 1.903, 7.199], [2.854, 1.217, 7.491], [1.717, 8.697, 4.309], [2.61, 5.698, 1.568], [2.021, 6.59, 9.263], [10.36, 6.382, 2.806], [8.367, 2.411, 0.342]], "In": [[0.736, 1.11, 9.804], [3.535, 3.086, 10.155], [6.911, 7.285, 7.165], [5.349, 7.638, 10.43], [0.528, 3.233, 1.916], [1.649, 4.036, 5.208], [1.988, 8.842, 0.763], [9.43, 10.174, 1.454], [6.453, 10.395, 6.337], [10.053, 6.127, 6.019]], "O": [[8.486, 6.342, 2.282], [6.372, 9.698, 9.813], [2.665, 8.494, 2.758], [8.046, 3.478, 4.307], [10.579, 5.122, 4.288], [4.593, 3.359, 8.255], [5.831, 5.978, 1.086], [2.259, 10.009, 7.304], [7.846, 1.305, 1.897], [5.355, 8.368, 4.138], [5.228, 1.749, 0.14], [9.585, 3.265, 8.397], [5.322, 8.699, 6.748], [5.398, 0.785, 3.153], [0.889, 5.283, 1.821], [2.741, 2.027, 5.794], [1.198, 2.191, 7.943], [0.761, 10.471, 0.778], [10.349, 8.193, 6.547], [3.579, 4.134, 1.285], [7.439, 1.15, 7.858], [0.121, 7.722, 1.335], [4.725, 0.695, 7.842], [4.812, 3.479, 4.054], [9.148, 0.949, 10.281], [2.997, 6.944, 7.78], [2.66, 4.731, 9.032], [9.195, 3.739, 1.282], [3.878, 8.859, 9.301], [3.586, 5.913, 3.099], [8.286, 6.06, 9.991], [6.958, 3.734, 7.032], [3.342, 5.116, 5.791], [0.739, 4.763, 6.928], [5.893, 8.579, 1.694], [6.414, 3.601, 1.94], [2.93, 6.96, 0.266], [8.53, 9.124, 2.978], [1.785, 2.797, 3.518], [10.142, 0.136, 8.066], [5.744, 1.681, 5.715], [6.108, 5.762, 3.754], [10.319, 1.302, 2.795], [10.341, 2.024, 5.402], [8.229, 0.138, 5.098], [7.911, 9.115, 7.344], [0.377, 5.749, 9.485], [3.701, 10.125, 0.976], [2.943, 8.048, 5.487], [7.988, 7.545, 5.031], [7.348, 3.609, 9.958], [3.102, 0.263, 3.992], [0.136, 7.688, 4.084], [2.878, 1.15, 9.48], [8.493, 5.922, 7.356], [1.141, 3.025, 10.526], [0.584, 10.114, 4.746], [5.643, 6.379, 8.737], [8.908, 8.959, 10.317], [0.888, 8.273, 9.288], [5.616, 5.864, 6.18]], "Sn": [[9.372, 9.046, 4.895], [4.604, 0.039, 9.841], [4.394, 9.647, 2.791], [4.273, 6.709, 4.787], [7.055, 7.601, 3.12], [6.406, 4.159, 5.114], [7.584, 5.016, 0.955], [4.202, 5.276, 7.689], [9.869, 7.223, 10.239], [8.138, 10.248, 8.982], [8.772, 1.727, 3.98]]}}, "structure_relaxed_by_dft": {"cubic_cell_side_angstrom": 10.611, "positions_angstrom": {"Ga": [[0.774, 4.033, 8.685], [1.338, 1.159, 4.333], [8.105, 4.463, 8.427], [0.62, 9.253, 7.69], [4.238, 1.723, 4.525], [6.031, 1.798, 1.803], [3.6, 8.664, 7.378], [5.929, 2.242, 7.578], [4.984, 4.717, 2.452], [10.054, 1.904, 7.195], [2.862, 1.229, 7.481], [1.715, 8.702, 4.302], [2.607, 5.699, 1.571], [2.02, 6.584, 9.256], [10.345, 6.376, 2.802], [8.359, 2.405, 0.339]], "In": [[0.74, 1.104, 9.791], [3.527, 3.079, 10.155], [6.907, 7.279, 7.175], [5.321, 7.615, 10.426], [0.537, 3.229, 1.911], [1.659, 4.034, 5.203], [1.995, 8.844, 0.746], [9.428, 10.156, 1.452], [6.445, 10.38, 6.314], [10.051, 6.113, 6.017]], "O": [[8.472, 6.339, 2.271], [6.385, 9.711, 9.816], [2.66, 8.479, 2.742], [8.045, 3.485, 4.319], [10.571, 5.108, 4.282], [4.564, 3.333, 8.226], [5.812, 5.954, 1.074], [2.259, 10.013, 7.292], [7.845, 1.291, 1.91], [5.352, 8.384, 4.146], [5.231, 1.76, 0.137], [9.572, 3.265, 8.402], [5.324, 8.685, 6.748], [5.382, 0.781, 3.158], [0.878, 5.279, 1.804], [2.744, 2.039, 5.784], [1.195, 2.188, 7.928], [0.765, 10.467, 0.781], [10.34, 8.17, 6.55], [3.57, 4.123, 1.292], [7.457, 1.159, 7.837], [0.118, 7.728, 1.337], [4.736, 0.676, 7.825], [4.808, 3.482, 4.05], [9.148, 0.941, 10.275], [3.005, 6.938, 7.773], [2.666, 4.728, 9.039], [9.192, 3.735, 1.286], [3.876, 8.857, 9.3], [3.581, 5.917, 3.108], [8.28, 6.043, 9.982], [6.947, 3.748, 7.035], [3.346, 5.111, 5.793], [0.746, 4.758, 6.923], [5.879, 8.552, 1.693], [6.422, 3.596, 1.955], [2.946, 6.96, 0.264], [8.527, 9.113, 2.977], [1.802, 2.799, 3.506], [10.126, 0.133, 8.051], [5.745, 1.688, 5.701], [6.115, 5.767, 3.751], [10.322, 1.3, 2.797], [10.328, 2.028, 5.392], [8.216, 0.138, 5.086], [7.906, 9.11, 7.333], [0.367, 5.743, 9.478], [3.706, 10.133, 0.978], [2.939, 8.05, 5.49], [7.971, 7.543, 5.03], [7.324, 3.603, 9.955], [3.079, 0.246, 3.993], [0.133, 7.686, 4.078], [2.883, 1.146, 9.471], [8.494, 5.93, 7.353], [1.144, 3.02, 10.513], [0.57, 10.108, 4.768], [5.637, 6.353, 8.741], [8.901, 8.946, 10.299], [0.899, 8.272, 9.285], [5.615, 5.873, 6.177]], "Sn": [[9.361, 9.037, 4.901], [4.612, 0.043, 9.834], [4.384, 9.634, 2.79], [4.271, 6.714, 4.793], [7.05, 7.604, 3.125], [6.396, 4.161, 5.114], [7.572, 5.008, 0.955], [4.2, 5.265, 7.684], [9.862, 7.216, 10.235], [8.141, 10.245, 8.965], [8.762, 1.73, 3.969]]}}, "run_times": ["melt and quench on the learned potential PET-MAD-S 1.6 (with VASP's single points, to correct its pressure), 6 runs (98 to 103 atoms): 2,503 to 5,244 s each on 16 vCPUs (AMD EPYC, Intel Xeon).", "r²SCAN+rVV10 relaxation in VASP, 6 runs (98 to 103 atoms): 740 to 5,861 s each on 16 vCPUs (AMD EPYC, Intel Xeon).", "r²SCAN response to a field in VASP, 4 runs (100 to 103 atoms): 3,021 to 3,571 s each on 16 vCPUs (AMD EPYC).", "r²SCAN+rVV10 force constants in VASP, 4 runs (100 to 103 atoms): 1,619 to 2,489 s each on 16 vCPUs (AMD EPYC, Intel Xeon).", "r²SCAN+rVV10 elastic constants in VASP, 5 runs (98 to 103 atoms): 3,143 to 3,663 s each on 16 vCPUs (AMD EPYC).", "HSE06 levels in VASP, 4 runs (100 to 103 atoms): 304 to 419 s each on 16 vCPUs (AMD EPYC, Intel Xeon).", "r²SCAN optical spectrum in VASP, 4 runs (100 to 103 atoms): 2,029 to 3,411 s each on 16 vCPUs (AMD EPYC).", "r²SCAN+rVV10 elastic constants in VASP, with no result: 3,406 s on 16 vCPUs (AMD EPYC)."]}